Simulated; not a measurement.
{"formula": "Sr3LaMn2W2O12", "space_group": "P1", "property": "band gap and magnetic moments under pressure", "method": {"name": "r²SCAN+U (U = 1.7 eV on Mn and 3 eV on W), from cells of slightly less and more volume with the shape and atoms relaxed, at 0 K", "program": "dft", "known_error": "In our tests of r²SCAN on nine mostly stiff crystals without moments, the gap's dE/d ln V was on average 1.0 eV from the measured one and its dE/dP 7 meV per GPa, though a soft crystal's error per GPa can be many times that, and those tests say nothing of a magnet's slopes."}, "notes": ["The slopes leave out spin–orbit coupling, which can change them.", "The remaining notes are on the crystal's structure and ground state.", "The gap in r²SCAN+U may be too narrow, but a U on Mo or W can also open a gap in a crystal that is really a metal.", "The magnetic orders were compared without spin–orbit coupling, which is strong on W, and can change which is lowest.", "r²SCAN+U can choose the wrong magnetic order, or give one to a crystal that really has none."], "caution": "The crystal's structure or ground state is in some doubt; see the notes after the results.", "structure": {"cell": {"a": 5.673, "b": 5.705, "c": 8.063, "alpha": 90.16, "beta": 89.86, "gamma": 90.68}, "sites": [["Sr", "1a", 0, 0, 0], ["Sr", "1a", 0.0194, 0.0764, 0.4974], ["Sr", "1a", 0.5084, 0.5668, 0.4946], ["La", "1a", 0.5083, 0.5009, 0.006], ["Mn", "1a", 0.0082, 0.5382, 0.7461], ["Mn", "1a", 0.5085, 0.0341, 0.2504], ["W", "1a", 0.0109, 0.5376, 0.2497], ["W", "1a", 0.5071, 0.0374, 0.7474], ["O", "1a", 0.0924, 0.5533, 0.0033], ["O", "1a", 0.2006, 0.8121, 0.2829], ["O", "1a", 0.2348, 0.8446, 0.7152], ["O", "1a", 0.2915, 0.3341, 0.2784], ["O", "1a", 0.3196, 0.3123, 0.7162], ["O", "1a", 0.4392, 0.0584, 0.9839], ["O", "1a", 0.5809, 0.0219, 0.5167], ["O", "1a", 0.6951, 0.7625, 0.7918], ["O", "1a", 0.7208, 0.7372, 0.2055], ["O", "1a", 0.7765, 0.2385, 0.7888], ["O", "1a", 0.8055, 0.2738, 0.204], ["O", "1a", 0.9426, 0.5202, 0.4909]], "relaxed_in": "r²SCAN+U (U = 1.7 eV on Mn and 3 eV on W)", "starting_structure": "a calculated one from the Materials Project"}, "values": {"gap_slope_with_pressure_meV_per_GPa": -15.5, "gap_slope_with_log_volume_eV": 2.2, "least_direct_gap_slope_with_log_volume_eV": 2.1, "log_moment_slope_with_log_volume": 0.16, "hydrostatic_bulk_modulus_GPa": 142}, "ground_state": {"method": "r²SCAN+U", "program": "dft", "energy_above_hull_meV_per_atom": 12, "band_gap_eV": 1.39, "band_gap_with_spin_orbit_eV": 1.31, "magnetic_order": "antiferromagnetic"}, "notes_on_the_results": {"notes": ["With 2% less and more volume (steps of 0.02 in ln V), and the shape and atoms relaxed, in the same magnetic order, the pressure changes by +2.96 and −2.70 GPa, which is a bulk modulus of 142 GPa. Each 1% of volume changes a by 0.28%, b by 0.41% and c by 0.31%, and the angles too.", "The r²SCAN+U gap changes by −43 meV when squeezed and by +45 meV when stretched, so dE/d ln V is 2.20 eV and dE/dP is −15.5 meV per GPa.", "The least direct gap changes by −40 meV when squeezed and by +44 meV when stretched, so its dE/d ln V is 2.10 eV and its dE/dP is −14.8 meV per GPa.", "The integral of the spin density's size, which is 0.53 μB per atom, changes by −0.34% when squeezed and by +0.32% when stretched, so d ln m/d ln V is 0.16.", "The remaining notes are on the crystal's structure and ground state.", "The lowest calculated mixture of competing phases rests on the fitted energy of W, with which that metal's compounds are usually off by 0.1 eV for each of its atoms, and seldom by over 0.3. Alloys and other metal-rich compounds of W are left out in r²SCAN+U, and one of them might lower the mixture."]}, "run_times": {"this_property": ["r²SCAN+U relaxation in a fixed cell, 9 runs (40 atoms, 90 k-points, spin-polarised): from 8.2 min (4 steps) to 15 min (8 steps) on 16 vCPUs (AMD EPYC), summing to 1.8 h.", "r²SCAN+U single point with band energies, 3 runs (40 atoms, 90 k-points, spin-polarised): from 2.2 min (bands at 55 k-points) to 3.8 min (bands at 56 k-points) on 16 vCPUs (AMD EPYC), summing to 9.0 min.", "Together these used 31 vCPU-hours."]}}